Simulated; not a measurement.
{"formula": "Mg2WMoN4", "space_group": "P-6m2", "property": "band gap", "method": {"name": "HSE06, without phonons or spin–orbit coupling, but for the values that name the coupling", "program": "dft", "known_error": "In our tests on 150 semiconductors to which it gave 1 to 4 eV, HSE06 missed the measured gap by 0.3 eV on average, and was up to about 1 eV too narrow in ionic ones."}, "notes": ["The change that spin–orbit coupling makes to the gap is from HSE06 made self-consistent with it."], "values": {"band_gap_eV": 1.04, "gap_type": "indirect", "valence_top_at": "Γ", "conduction_bottom_at": "K", "least_direct_gap_eV": 2.28, "least_direct_gap_at": "Γ", "band_gap_with_spin_orbit_eV": 1.03, "least_direct_gap_with_spin_orbit_eV": 2.19}, "structure": {"cell": {"a": 2.909, "c": 10.546}, "sites": [["Mg", "2g", 0, 0, 0.2505], ["W", "1c", "1/3", "2/3", 0], ["Mo", "1f", "2/3", "1/3", 0.5], ["N", "2h", "1/3", "2/3", 0.3777], ["N", "2i", "2/3", "1/3", 0.1231]], "relaxed_in": "r²SCAN", "starting_structure": "a calculated one from the Open Quantum Materials Database"}, "ground_state": {"method": "r²SCAN", "program": "dft", "energy_above_hull_meV_per_atom": 0, "band_gap_eV": 0.68, "band_gap_with_spin_orbit_eV": 0.68, "magnetic_order": "none"}, "run_times": {"this_property": ["HSE06 single point with band energies (8 atoms, 243 k-points, bands at 3 k-points): 16 s on 16 vCPUs (AMD EPYC).", "HSE06 single point, 2 runs (8 atoms): 8 s (72 k-points) and 10 s (243 k-points) on 16 vCPUs (AMD EPYC).", "HSE06+SOC single point (8 atoms, 72 k-points): 18 s on 16 vCPUs (AMD EPYC).", "Together these used 14 vCPU-minutes."]}}